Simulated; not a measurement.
{"formula": "CuNbF6", "space_group": "P-31c", "property": "orbital make-up of the electronic states", "method": {"name": "r²SCAN, with Löwdin's projections of the states", "program": "our DFT code", "known_error": "In our tests on 61 crystals, our DFT code and VASP agreed within 0.05 eV on a centre and 1 point on a share nine times in ten, but another choice of orbitals often changes a share by 10 to 60% of itself, and typically moves a centre by 0.1 eV, or by 0.3 for an early metal's d and 0.7 for a metal's p."}, "notes": ["Our DFT code projects the states on free atoms' orbitals, made orthogonal by Löwdin's method, and our own script averages over energy, so counts and shares are approximate.", "A shell's centre is the mean energy of the middle 80% of its filled states, over all its element's atoms, and its marks are the means around their 10% and 90% points. Its count includes its share of the bonds, so a formally empty shell has one too.", "What a shell has below the lowest energy that is counted, as in the 2s bands of N, O and F, is left out, so its count can be short.", "Energies are from the valence-band top, and states are counted down to −12 eV. A shell may have gaps between its marks, so its centre is a mean and needn't be a level. Weight in a distant band can pull a mark far out, and the centre too.", "The shares of the highest filled and the lowest empty state are means over any states that are degenerate with them. Those within 0.3 eV can differ, since a flatter band nearby can outweigh that state.", "The rest of the states lies in shells that aren't named, such as most elements' outer s, or in no orbital, as between the atoms. Most metals' empty p shells aren't projected on, so their neighbours' counts and shares take in part of that weight.", "The remaining notes are on the crystal's structure and ground state.", "r²SCAN puts Cu's and Ag's filled d levels too high, so such a compound's gap is typically 1 to 2 eV too narrow, and can close."], "structure": {"cell": {"a": 5.087, "c": 9.7}, "sites": [["Cu", "2c", "1/3", "2/3", 0.25], ["Nb", "2b", 0, 0, 0], ["F", "12i", 0.0195, 0.3159, 0.1159]], "relaxed_in": "r²SCAN", "starting_structure": "a calculated one from the Alexandria database"}, "values": {"filled_shells": {"Cu 3d": {"electrons_per_atom": 9.7, "centre_eV": -0.5, "lower_mark_eV": -1.3, "upper_mark_eV": -0.1}, "Nb 4d": {"electrons_per_atom": 2.3, "centre_eV": -7.72, "lower_mark_eV": -8.8, "upper_mark_eV": -2.9}, "F 2p": {"electrons_per_atom": 5.5, "centre_eV": -6.56, "lower_mark_eV": -8.3, "upper_mark_eV": -5.5}}, "shares_within_0.3_eV_of_the_valence_band_top_percent": {"Cu 3d": 88, "F 2p": 6, "Nb 4d": 4, "the rest": 2}, "shares_within_0.3_eV_of_the_conduction_band_bottom_percent": {"Nb 4d": 70, "F 2p": 21, "Cu 3d": 3, "the rest": 6}, "shares_of_the_highest_filled_state_percent": {"Cu 3d": 91, "F 2p": 8, "the rest": 1}, "shares_of_the_lowest_empty_state_percent": {"Nb 4d": 73, "F 2p": 17, "Cu 3d": 1, "the rest": 9}}, "ground_state": {"method": "r²SCAN", "program": "our DFT code", "energy_above_hull_meV_per_atom": 28, "magnetic_order": "none"}, "run_times": {"this_property": ["Our DFT code, r²SCAN single point with density of states (16 atoms, 147 k-points, 1,014-point k-mesh for the density of states): 14 s on 16 vCPUs (AMD EPYC)."]}}